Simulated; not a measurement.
{"formula": "LaZn3As3", "space_group": "P6_3/mmc", "property": "lattice thermal conductivity", "of": {"temperature_K": 300}, "method": {"name": "harmonic phonons by finite displacements in r²SCAN", "program": "Our DFT code for the forces and phonopy 4.13 for the interpolation, with our own scripts for the force constants and sums", "known_error": "In our tests of r²SCAN, 11 of 136 crystals with a measured structure had an imaginary mode, and in 7 crystals whose lowest mode was at 20i to 73i cm⁻¹, VASP's lay within 9 cm⁻¹ of it."}, "caution": "The crystal's structure or ground state is in some doubt; see the notes after the results.", "values": {"conductivity_W_per_m_K": null}, "structure": {"cell": {"a": 4.186, "c": 20.756}, "sites": [["La", "2a", 0, 0, 0], ["Zn", "2c", "1/3", "2/3", 0.25], ["Zn", "4f", "1/3", "2/3", 0.6303], ["As", "2d", "1/3", "2/3", 0.75], ["As", "4f", "1/3", "2/3", 0.0891]], "relaxed_in": "r²SCAN", "starting_structure": "a guess, made by putting other elements into another crystal's structure, and relaxing or resizing it with learned potentials"}, "ground_state": {"method": "r²SCAN", "program": "our DFT code", "energy_above_hull_meV_per_atom": 11, "magnetic_order": "none"}, "notes_on_the_results": {"notes": ["No conductivity was calculated, since the Boltzmann equation needs every phonon to be real.", "There are imaginary modes at 2 of the 4 wavevectors that were calculated. The lowest calculated mode is 27i cm⁻¹ at Γ. It has 52% of its kinetic energy on As and 42% on Zn, and moves the atoms mostly perpendicular to c. So the crystal would distort at 0 K, unless zero-point motion prevents it. Heat can make such a structure stable, which harmonic phonons can't show.", "The remaining notes are on the crystal's structure and ground state.", "The crystal lies 11 meV per atom above another structure of this formula, one built by analogy with a form of PuZn₃As₃, in space group R-3.", "Another structure of this formula, a measured one (COD 4326722) in space group Pnma, lies 8 meV per atom below the crystal.", "In r²SCAN, a gap as narrow as this crystal's is often half the real one, or less."]}, "run_times": {"this_property": ["Our DFT code, r²SCAN single point (14 atoms, 200 k-points): 59 s on 4 vCPUs (Intel Xeon).", "Our DFT code, r²SCAN single point, 29 runs: from 37 s (14 atoms, 200 k-points) to 3.4 min (28 atoms, 100 k-points) on 16 vCPUs (Intel Xeon), summing to 57 min.", "Our DFT code, r²SCAN DFPT permittivity and Born charges with their ground state (14 atoms, 128 k-points, 338-point k-mesh for the density and further k-points of its own for the field's response): 5.0 min on 16 vCPUs (Intel Xeon).", "phonopy, phonon spectrum and thermal properties from given force constants (14 atoms): 7 s on 4 vCPUs (Intel Xeon).", "phonopy, phonon density of states from given force constants (14 atoms): 4 s on 4 vCPUs (Intel Xeon).", "Together these used 17 vCPU-hours."]}}